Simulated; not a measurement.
{"formula": "Tl8Se3Br2", "space_group": "C2/m", "property": "relaxed structure and formation energy", "method": {"name": "r²SCAN+rVV10", "program": "our DFT code"}, "notes": ["A learned potential took the relaxation's first steps, and DFT finished it. No distortion of lower symmetry was looked for, except any that an order of spins or orbitals brings, so the crystal may be unstable against one.", "The values with spin–orbit coupling rest on a further run, with no atom moved. All the others leave it out. In our tests on six compounds, our DFT code and VASP differed by 0.01 eV per atom on average in the coupling's effect on the formation energy.", "The hull is built from a list of measured and predicted phases of these elements, in the same method. Most of those were relaxed by a learned potential and then loosely by DFT, which in a few left the potential's cell as it was.", "Without spin–orbit coupling, which lowers free atoms of Tl, Pb, Bi and Po, the cohesive energy is too high.", "A label such as Tl1 counts that element's sites, in the structure's order.", "The formation energy is relative to hcp Tl, trigonal Se and solid Br₂.", "Our list of phases has no other structure of this formula, so none was compared.", "Without spin–orbit coupling, a narrow gap in r²SCAN+rVV10 of a compound of Sb, Te, Hg or Tl can be too wide as well as too narrow.", "With spin–orbit coupling a gap in r²SCAN+rVV10 is usually too narrow, so it needn't be nearer the real one than the gap without."], "values": {"formation_energy_eV_per_atom": -0.525, "energy_above_hull_meV_per_atom": 76, "cohesive_energy_eV_per_atom": 2.82, "band_gap_eV": 0.87, "gap_is_direct": false, "least_direct_gap_eV": 0.97, "density_g_per_cm3": 7.75, "volume_Å3_per_atom": 33.47, "magnetic_order": "none", "formation_energy_with_spin_orbit_eV_per_atom": -0.457, "band_gap_with_spin_orbit_eV": 0.75, "least_direct_gap_with_spin_orbit_eV": 0.85, "dimensions_of_bonding": 3, "is_polar": false, "nearest_neighbours_Å": {"Tl–Se": 2.98, "Tl–Br": 3.0}, "neighbours": {"Tl1": "3 Se (1 at 3.04 and 2 at 3.05 Å) and 1 Br at 3.41 Å [TlSe₃Br, all to one side, with angles of 81, 85, 88 and 171°]", "Tl2": "2 Se at 2.98 Å, 1 Br at 3.00 Å and 4 Tl (2 at 3.61 and 2 at 3.78 Å)", "Tl3": "2 Se at 3.02 and 3.07 Å, 2 Br at 3.06 and 3.48 Å and 3 Tl (1 at 3.61, 1 at 3.77 and 1 at 3.78 Å) [TlSe₂Br₂, all to one side, with angles of 78 to 161°]", "Se1": "6 Tl (4 at 3.02 and 2 at 3.04 Å)", "Se2": "6 Tl (2 at 2.98, 2 at 3.05 and 2 at 3.07 Å)", "Br": "6 Tl at 3.00 to 3.48 Å"}, "lowest_mixture_of_other_formulas": [{"formula": "Tl5Se2Br", "space_group": "I4/mcm", "share_of_atoms": 0.879, "formation_energy_eV_per_atom": -0.572, "structure_is_from": "the Materials Project"}, {"formula": "Tl6SeBr4", "space_group": "P4/mnc", "share_of_atoms": 0.121, "formation_energy_eV_per_atom": -0.816, "structure_is_by_analogy": true}], "energy_above_that_mixture_meV_per_atom": 76}, "structure": {"cell": {"a": 14.717, "b": 8.228, "c": 7.454, "beta": 105.38}, "sites": [["Tl", "4i", 0.1333, 0, 0.7507], ["Tl", "4i", 0.4101, 0, 0.2332], ["Tl", "8j", 0.1175, 0.2711, 0.2177], ["Se", "2a", 0, 0, 0], ["Se", "4h", 0, 0.2398, 0.5], ["Br", "4i", 0.25, 0, 0.4115]], "relaxed_in": "r²SCAN+rVV10", "before_relaxation": {"source": "a calculated one from the Alexandria database", "space_group": "C2/m", "cell": {"a": 15.627, "b": 8.603, "c": 7.654, "beta": 105.53}, "sites": [["Tl", "4i", 0.1203, 0, 0.7378], ["Tl", "4i", 0.4057, 0, 0.2432], ["Tl", "8j", 0.1141, 0.2593, 0.2252], ["Se", "2a", 0, 0, 0], ["Se", "4h", 0, 0.2478, 0.5], ["Br", "4i", 0.2482, 0, 0.4135]]}}, "notes_on_the_results": {"notes": ["Through its 3 Se and 1 Br, Tl1 shares edges with 5 Tl, and corners with 10 Tl (Tl–Br/Se–Tl 72 to 180°). Through its 2 Se and 1 Br, Tl2 shares edges with 3 Tl, and corners with 9 Tl (Tl–Se/Br–Tl 73 to 167°). Through its 2 Se and 2 Br, Tl3 shares edges with 5 Tl, and corners with 10 Tl (Tl–Se/Br–Tl 65 to 180°).", "No moments survive from a start with parallel spins.", "The band gap is indirect, from Γ to the zone-boundary point k = (0, 0, 0.5). The least direct gap lies at the zone-boundary point k = (0, 0, 0.5). Here k is in the reciprocal axes of the conventional cell."], "on_the_method": {"known_error": "On compounds with a large volume per atom in our tests, it missed measured formation enthalpies by 0.06 eV per atom and volumes by 1.7% on average. Its competing phases and elements may have used any of our builds. Put on one zero, their energies agreed within 0.13 meV per atom in nine of ten, but about one magnetic run in fifty ended in another state."}}, "run_times": {"relaxation_and_ground_state": ["The learned potential PET-MAD, first guess at the structure, which DFT may not use (13 atoms): 10 s on 4 vCPUs (Intel Xeon).", "Our DFT code, r²SCAN+rVV10 single point, 2 runs (13 atoms): 11 s (18 k-points) and 24 s (24 k-points, spin-polarised) on 4 vCPUs (Intel Xeon).", "Our DFT code, r²SCAN+rVV10 single point (13 atoms, 96 k-points): 6 s on 16 vCPUs (AMD EPYC).", "Our DFT code, r²SCAN+rVV10 relaxation (13 atoms, 24 k-points, 8 steps): 20 s on 16 vCPUs (Intel Xeon).", "Our DFT code, r²SCAN+rVV10 single point with band energies, 2 runs (13 atoms, 24 k-points): 8 s (bands at 32 k-points) and 16 s (bands at 77 k-points) on 16 vCPUs (Intel Xeon).", "Our DFT code, r²SCAN+rVV10+SOC single point with band energies, 2 runs (13 atoms, 18 k-points): 13 s (with a search for the band edges over many further k-points) and 19 s (bands at 11 k-points) on 16 vCPUs.", "Together these used 25 vCPU-minutes."]}}